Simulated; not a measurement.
{"formula": "C18H12MnN2O4", "space_group": "P-1", "property": "altermagnetism and spin splitting", "method": {"name": "r²SCAN+rVV10", "program": "dft", "known_error": "Its classing of a given order agreed with a second analysis for all 137 antiferromagnets in our tests, so it is as sure as the calculated order and structure."}, "notes": ["The remaining notes are on the crystal's structure and ground state.", "Without a U, the gap in r²SCAN+rVV10 of a compound with moments on an open d shell can be several times too narrow.", "r²SCAN+rVV10 can choose the wrong magnetic order, or give one to a crystal that really has none."], "caution": "The crystal's structure or ground state is in some doubt; see the notes after the results.", "structure": {"cell": {"a": 8.578, "b": 9.043, "c": 11.58, "alpha": 88.64, "beta": 112.67, "gamma": 107.5}, "sites": [["N", "2i", 0.2231, 0.3451, 0.0485], ["N", "2i", 0.2028, 0.6082, 0.311], ["H", "2i", 0.0553, 0.1406, 0.0741], ["H", "2i", 0.0172, 0.4395, 0.3535], ["H", "2i", 0.049, 0.7435, 0.5163], ["H", "2i", 0.0794, 0.8918, 0.7065], ["H", "2i", 0.2432, 0.1362, 0.2931], ["H", "2i", 0.2086, 0.457, 0.5793], ["H", "2i", 0.3804, 0.1914, 0.4928], ["H", "2i", 0.3334, 0.9616, 0.1376], ["H", "2i", 0.4158, 0.7928, 0.831], ["H", "2i", 0.3819, 0.4376, 0.7396], ["H", "2i", 0.4139, 0.5448, 0.0423], ["H", "2i", 0.4054, 0.7778, 0.2857], ["Mn", "2i", -0.0234, 0.6224, 0.1319], ["C", "2i", 0.0183, 0.0841, 0.6063], ["C", "2i", 0.0364, 0.1781, 0.7175], ["C", "2i", 0.0261, 0.8555, 0.51], ["C", "2i", 0.0439, 0.9384, 0.6161], ["C", "2i", 0.1803, 0.2337, 0.1195], ["C", "2i", 0.1518, 0.5201, 0.3926], ["C", "2i", 0.2174, 0.7133, 0.9692], ["C", "2i", 0.2876, 0.2332, 0.2446], ["C", "2i", 0.2601, 0.5304, 0.5185], ["C", "2i", 0.3799, 0.4576, 0.1019], ["C", "2i", 0.3608, 0.863, 0.9827], ["C", "2i", 0.368, 0.7095, 0.3546], ["C", "2i", 0.4482, 0.3538, 0.3015], ["C", "2i", 0.4079, 0.9793, 0.0785], ["C", "2i", 0.4534, 0.8845, 0.9042], ["C", "2i", 0.433, 0.6361, 0.565], ["C", "2i", 0.4945, 0.467, 0.2257], ["C", "2i", 0.5135, 0.2733, 0.5208], ["O", "2i", 0.035, 0.8837, 0.2093], ["O", "2i", 0.1197, 0.3233, 0.7309], ["O", "2i", 0.16, 0.6178, 0.8729], ["O", "2i", 0.1678, 0.6881, 0.0589]], "relaxed_in": "r²SCAN+rVV10", "starting_structure": "a measured one from the Crystallography Open Database"}, "values": {"is_altermagnet": false, "largest_spin_moment_within_a_sphere_μB": 4.07}, "ground_state": {"method": "r²SCAN+rVV10", "program": "dft", "energy_above_hull_meV_per_atom": 203, "magnetic_order": "antiferromagnetic"}, "notes_on_the_results": {"notes": ["In the calculated order, spins are opposed in all of the Mn–Mn pairs at 4.02 Å. The real crystal's pattern can be another.", "It isn't an altermagnet, since a translation takes one spin's atoms to the other's, which makes the two spins' bands the same at every k-point. None of the orders that were searched is one.", "The remaining notes are on the crystal's structure and ground state.", "The crystal's relaxation moved far from the starting structure.", "Its volume ends 10% smaller and its cell's b ends 12% shorter than in the measured structure from which it began, which is beyond the usual error."]}}